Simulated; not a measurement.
{"what": "The least recoil energy that knocks H off a surface, as in sputtering and in the ion step of plasma atomic layer etching", "surface": "Si₀.₅Ge₀.₅(100)-(2×1), with one H on each dimer atom, then modified (added HCl: 1 in the cell, or 0.8 per nm²)", "kick": "It's given to the H atom, along the outward normal.", "series": "Other records change the material, its ending, the modifier, its coverage, the kicked atoms or the angle.", "method": "Born–Oppenheimer molecular dynamics in plane-wave PAW DFT, with r²SCAN in VASP, a cutoff of 400 eV and no dipole correction. It has a shifted 2×2 mesh, Gaussian smearing of 0.08 eV, whose free energy it follows, and the PAW files Cl, Ge, H and Si.", "search": "The kicked atoms are given one common velocity, and the rest start still, at 0 K. Velocity Verlet moves them on VASP's forces, with no thermostat and a time step that keeps each move under about 0.1 Å. As bonds stretch, the electrons are solved again from spin-polarised starts, and a lower state is taken. A trial near the threshold then goes back to about where that state became the lower. The energy that it still gains is added to the outward motion of the kicked atoms and their ligands. A trial ends once the leading atom has turned back, or has come clear, with whatever it carries, by 2.5 Å more than the covalent radii's sum and at least 4 Å, or by 0.8 Å less once it's over the whole slab and pulled by under 0.2 eV/Å. One that does neither in 1.6 ps or 700 steps, or that nears the slab's next image, counts as not leaving. One that is clear counts as leaving if it has energy to spare. That is its kinetic energy along the normal, less the binding that remains and the numerical drift of the total energy, of which a hot molecule, or one with atoms that weren't kicked, is charged only its rise's share. The binding comes from the slab and the fragment calculated apart, each neutral and as it stands. Kicks are tried until one that takes it off and one that doesn't lie within 6%. That assumes that a stronger kick never does less, which can fail where the atom runs into others or can take them with it. Where that seemed likely, a weaker kick was tried too.", "limits": "This is one site and one direction, and counts only the first flight. What leaves is taken to be neutral, and the electrons stay in their lowest state that was found. Their total spin is free to change, which a real flight may be too quick for, and would then cost more. There are no vibrations, which would spread the threshold, and no spin–orbit coupling, which would lower it for a heavy open-shell atom. It isn't the ion energy at which sputtering begins, since an ion passes on only part of its energy, and that has to be turned outwards.", "check_against_measurements": "Three thresholds in r²SCAN were checked against electron-beam damage. A threshold's largest part is the energy to free an atom, which was checked by 24 elements' cohesive energies, without zero-point or spin–orbit terms. In r²SCAN those are a mean of 0.36 eV (6%) off, and the differences between elements 0.51 eV (25%), of which 94% have the right sign. The three thresholds meet the marks that were set beforehand, and those differences miss theirs, of 20%. Neither check has a surface of this sort, so it's unchecked.", "slab": "ClGe₂₈H₂₅Si₂₈, over 122 Å². The slab was cut from the bulk crystal, with 7 atomic layers and an H-capped back. The lowest 2 layers and their H are held. Of the surface before its modification: The alloy is one random arrangement, with each layer half Ge and every dimer Si–Ge, whereas Ge gathers at a real face. The modified layer is the lowest, in r²SCAN+rVV10 in our DFT code, of those that learned potentials proposed after 4,353 trial structures. A plasma leaves a layer that is less ordered, and often thicker. Its lattice is r²SCAN+rVV10's, from our DFT code. Its free atoms were relaxed in r²SCAN in VASP, to a largest force of 0.03 eV/Å.", "threshold_in_r²SCAN": {"eV": 3.24, "between_eV": [3.154, 3.327], "found": "where the spare energy vanishes, by interpolation", "the_H_leaves_just_above_it_as": "H", "ratio_to_the_frozen_removal_energy": 1.02}, "the_kicked_atoms": {"about": "In r²SCAN, before the kick. Bonds are judged by distance, up to 1.25 times the covalent radii's sum, but none is counted between a compound's cations, and only one for an H on a non-metal. Bader's charges scatter by about 0.1 e between like atoms, and divide a bond between the host's own atoms unreliably.", "kicked_mass_Da": 1.0, "depth_of_the_H_under_the_highest_atom_Å": 0.41, "bonds_to_the_rest_Å": {"H–Ge": [1.54]}, "Bader_charges_e": {"the_kicked_H": -0.27, "mean_of_the_atoms_that_hold_it": {"Ge": 0.13}}, "the_slab's_gap_on_these_k_points_eV": 1.75}, "frozen_removal_energy": {"about": "The energy to take the kicked atoms far away with every atom frozen, theirs and the slab's, as single points on the r²SCAN structure. The slab and the free atoms are each neutral, and each the lowest that a few starting spins led to. The other methods start from r²SCAN's electronic states, and only rVV10 has long-range dispersion. Nothing relaxes, so it's more than a desorption energy.", "eV": {"r²SCAN": 3.18, "r²SCAN+rVV10": 3.19, "PBEsol": 3.17, "RPBE": 2.97, "HSE06": 3.16}, "the_methods": "agree that it costs energy", "spread_eV": 0.23, "spread_%_of_r²SCAN's": 7.1, "moments_in_r²SCAN_μB": {"free H": 1, "the slab that is left": 1.0}}, "trials_in_r²SCAN": [{"kick_eV": 3.154, "outcome": "H comes clear, but would fall back", "after_fs": 30, "steps_calculated": 29, "highest_rise_Å": 2.24, "kinetic_energy_along_the_normal_eV": 0.01, "binding_that_remains_eV": 0.09, "spare_eV": -0.09, "gained_by_changes_of_spin_state_eV": 0.02, "drift_of_the_total_energy_%_of_the_kick": 0.1}, {"kick_eV": 3.327, "outcome": "H leaves", "after_fs": 20, "steps_calculated": 27, "highest_rise_Å": 2.3, "kinetic_energy_along_the_normal_eV": 0.17, "binding_that_remains_eV": 0.08, "spare_eV": 0.09, "gained_by_changes_of_spin_state_eV": 0.02, "drift_of_the_total_energy_%_of_the_kick": 0.1}, {"kick_eV": 4.751, "outcome": "H leaves", "after_fs": 10, "steps_calculated": 25, "highest_rise_Å": 2.22, "kinetic_energy_along_the_normal_eV": 1.64, "binding_that_remains_eV": 0.09, "spare_eV": 1.54, "gained_by_changes_of_spin_state_eV": 0.03, "drift_of_the_total_energy_%_of_the_kick": 0.1}], "the_slowest_flight_that_left": {"about": "In r²SCAN, after the kick of 3.327 eV. The rise, the kinetic energy and the pull are along the normal, for the centre of mass of the kicked atoms with any ligands that hung on them, less any that have broken away. Their moment is that within the PAW spheres, which hold only part of it.", "columns": ["fs", "rise_Å", "kinetic_energy_eV", "the_cell's_potential_energy_eV", "pull_back_eV_per_Å", "moment_μB"], "rows": [[2.26, 0.53, 2.31, 1.02, 2.68, 0.0], [5.26, 1.05, 1.01, 2.29, 2.18, 0.0], [9.74, 1.56, 0.46, 2.82, 0.7, 0.33], [16.1, 2.06, 0.23, 3.04, 0.28, 0.36]], "hardest_pull_eV_per_Å": 2.68, "at_a_rise_of_Å": 0.53, "as_H_comes_clear": {"angle_from_the_normal_deg": 26, "kinetic_energy_of_its_sideways_motion_eV": 0.04, "kinetic_energy_of_the_slab_eV": 0.02, "largest_move_of_an_atom_of_the_slab_Å": 0.03}}, "least_energy_of_a_particle_that_could_give_the_kick": {"about": "By the kinematics of one elastic head-on collision, from the r²SCAN threshold. They hold only for one direct hit from behind the atom, as by an electron that has crossed a thin foil, and aren't thresholds for a plasma's ions.", "an_ion_eV": {"He": 5.05, "Ne": 17.9, "Ar": 33.8, "Kr": 69.1, "Xe": 107.0}, "an_electron_keV": 1.49}, "tests_of_the_method": {"The frozen removal energy in r²SCAN on a Γ-centred 3×3 mesh": {"eV": 3.18, "difference_eV": 0.0, "difference_%": 0.0}}, "structure": {"about": "In Å, with atoms counted from 0.", "cell": [[11.067, 0.0, 0.0], [0.0, 11.067, 0.0], [0.0, 0.0, 25.0]], "symbols": ["Si", "Si", "Ge", "Si", "Ge", "Si", "Ge", "Ge", "Ge", "Si", "Ge", "Si", "Si", "Si", "Ge", "Ge", "H", "H", "H", "H", "H", "H", "H", "H", "H", "H", "H", "H", "H", "H", "H", "H", "Si", "Ge", "Ge", "Si", "Ge", "Si", "Si", "Ge", "Si", "Ge", "Si", "Ge", "Si", "Ge", "Ge", "Si", "Ge", "Si", "Si", "Ge", "Si", "Ge", "Ge", "Si", "Ge", "Si", "Si", "Ge", "Ge", "Ge", "Si", "Si", "Si", "Ge", "Si", "Ge", "Si", "Ge", "Si", "Ge", "H", "H", "H", "H", "H", "H", "H", "H", "H", "Cl"], "positions": [[8.3, 5.533, 2.959], [0.0, 8.3, 2.959], [8.3, 0.0, 2.959], [0.0, 2.767, 2.959], [2.767, 5.533, 2.959], [5.533, 8.3, 2.959], [2.767, 0.0, 2.959], [5.533, 2.767, 2.959], [9.683, 4.15, 4.343], [1.383, 6.917, 4.343], [9.683, 9.683, 4.343], [1.383, 1.383, 4.343], [4.15, 4.15, 4.343], [6.917, 6.917, 4.343], [4.15, 9.683, 4.343], [6.917, 1.383, 4.343], [7.483, 4.721, 2.046], [9.133, 6.326, 2.044], [0.831, 9.102, 2.049], [10.237, 7.505, 2.044], [7.467, 10.225, 2.018], [9.121, 0.841, 2.006], [10.257, 1.954, 2.036], [0.807, 3.582, 2.037], [3.584, 6.371, 2.0], [1.93, 4.685, 2.029], [6.342, 9.119, 2.042], [4.724, 7.488, 2.036], [1.928, 10.234, 2.017], [3.598, 0.842, 2.015], [6.372, 3.599, 2.017], [4.704, 1.916, 2.021], [0.049, 5.528, 5.706], [2.756, 8.276, 5.75], [11.066, 0.046, 5.767], [2.729, 2.79, 5.673], [5.533, 5.533, 5.726], [8.28, 8.291, 5.688], [5.533, 11.051, 5.723], [8.333, 2.741, 5.789], [1.367, 4.123, 7.098], [4.159, 6.912, 7.234], [1.401, 9.706, 7.07], [4.09, 1.361, 7.037], [6.937, 4.165, 7.069], [9.698, 6.926, 7.041], [6.914, 9.662, 7.132], [9.718, 1.405, 7.236], [2.709, 5.463, 8.6], [5.57, 8.313, 8.615], [2.724, 11.023, 8.441], [5.525, 2.778, 8.378], [8.282, 5.55, 8.373], [11.098, 8.372, 8.45], [8.315, 11.05, 8.609], [0.045, 2.795, 8.56], [4.218, 4.081, 9.966], [6.991, 6.844, 9.855], [4.121, 9.733, 9.853], [6.833, 1.44, 9.938], [9.635, 4.244, 9.867], [1.317, 6.954, 9.962], [9.736, 9.644, 9.938], [1.418, 1.331, 9.849], [6.068, 5.081, 11.126], [8.79, 7.791, 11.148], [4.993, 0.454, 11.11], [7.778, 3.325, 11.177], [10.524, 6.056, 11.167], [2.907, 8.245, 11.277], [-0.081, 11.179, 11.197], [3.247, 2.183, 11.17], [5.735, 5.488, 12.52], [8.357, 8.151, 12.585], [8.182, 2.979, 12.627], [3.932, 7.247, 11.856], [0.635, 10.537, 12.33], [2.855, 2.503, 12.627], [2.237, 8.964, 12.457], [10.855, 5.651, 12.563], [-1.039, 12.166, 11.776], [5.509, -0.133, 13.039]], "held_atoms": [0, 1, 2, 3, 4, 5, 6, 7, 8, 9, 10, 11, 12, 13, 14, 15, 16, 17, 18, 19, 20, 21, 22, 23, 24, 25, 26, 27, 28, 29, 30, 31], "kicked_atoms": [77], "direction_of_the_kick": [0, 0, 1], "moves_of_over_0.2_Å_by_the_end_of_the_trial_at_3.327_eV": {"H 77": [0.35, -0.31, 2.3]}}, "run_times": ["r²SCAN relaxation in VASP (82 atoms): 365 s on 32 vCPUs (AMD EPYC).", "single point in VASP (r²SCAN), 7 runs (81 to 82 atoms): 105 to 356 s each on 32 vCPUs (AMD EPYC, Intel Xeon).", "single points of a free atom or molecule in VASP, in several spin states (r²SCAN) (1 atoms): 19 s on 16 vCPUs (Intel Xeon).", "a leg of a r²SCAN trajectory in VASP, 3 runs (82 atoms): 1,387 to 1,946 s each on 32 vCPUs (AMD EPYC, Intel Xeon).", "single points in VASP (r²SCAN, r²SCAN+rVV10, PBEsol, RPBE), 2 runs (81 to 82 atoms): 106 to 236 s each on 32 vCPUs (AMD EPYC, Intel Xeon).", "single points of a free atom or molecule in VASP, in several spin states (r²SCAN, r²SCAN+rVV10, PBEsol, RPBE) (1 atoms): 44 s on 16 vCPUs (Intel Xeon).", "r²SCAN single point in VASP, with Bader's charges by critic2 (82 atoms): 233 s on 32 vCPUs (AMD EPYC).", "single points in VASP (r²SCAN, HSE06), 2 runs (81 to 82 atoms): 779 to 2,894 s each on 32 vCPUs (AMD EPYC).", "single points of a free atom or molecule in VASP, in several spin states (r²SCAN, HSE06) (1 atoms): 64 s on 16 vCPUs (AMD EPYC)."]}